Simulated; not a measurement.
{"formula": "Rb2ZnCo3F12", "space_group": "P-1", "property": "electric field gradients and quadrupole couplings", "method": {"name": "r²SCAN+U (U = 2.3 eV on Co)", "program": "dft", "known_error": "In our tests on 74 crystals, none a known magnet or with a U, 83 quadrupole couplings lay typically 10% from the measured ones, but small ones can be far off, and in four salts with nearly degenerate d orbitals Fe's Mössbauer splittings were mostly 1.6 to 3 times too large."}, "notes": ["The gradients are for atoms at rest. Vzz is the tensor's principal value of largest size. A coupling is the size of eQVzz/h, for the isotope's tabulated quadrupole moment Q (Stone, IAEA, INDC(NDS)-0833, 2021). A site's number counts its element's sites in the structure's order.", "The gradients are those of the magnetic state, whose order, uneven filling of the orbitals or slight distortion can give a site a gradient or an asymmetry that the structure's symmetry forbids. Where it makes a site's atoms differ, the largest is given. An NQR line leaves out the hyperfine field of that order, which would split it.", "The remaining notes are on the crystal's structure and ground state.", "The crystal's structure is within 0.1 Å of space group C2/m.", "In our tests on five chlorides and bromides, the gap in r²SCAN with a U was up to 1.5 eV too narrow. We have tested no fluoride, whose gap may be several eV too narrow.", "r²SCAN+U can choose the wrong magnetic order, or give one to a crystal that really has none.", "With a U, an order of the d orbitals can distort a crystal far more than it really does."], "caution": "The crystal's structure or ground state is in some doubt; see the notes after the results.", "values": {"sites": {"Rb": {"Vzz_1e21_V_per_m2": 0.68, "asymmetry": 0.27, "isotope": "87Rb", "quadrupole_coupling_size_MHz": 2.2, "highest_NQR_line_MHz": 1.11}, "Zn": {"Vzz_1e21_V_per_m2": -4.24, "asymmetry": 0.79, "isotope": "67Zn", "quadrupole_coupling_size_MHz": 12.5, "highest_NQR_line_MHz": 3.43}, "Co1": {"Vzz_1e21_V_per_m2": 19.5, "asymmetry": 0.53, "Vzz_axis": "at 21° to its shortest bond (to F)", "isotope": "59Co", "quadrupole_coupling_size_MHz": 198, "highest_NQR_line_MHz": 41.1}, "Co2": {"Vzz_1e21_V_per_m2": -9.85, "asymmetry": 0.14, "Vzz_axis": "at 83° to its shortest bond (to F)", "isotope": "59Co", "quadrupole_coupling_size_MHz": 100, "highest_NQR_line_MHz": 21.4}, "Co3": {"Vzz_1e21_V_per_m2": 19.8, "asymmetry": 0.48, "Vzz_axis": "at 29° to its shortest bond (to F)", "isotope": "59Co", "quadrupole_coupling_size_MHz": 202, "highest_NQR_line_MHz": 42.2}, "F1": {"Vzz_1e21_V_per_m2": 8.86, "asymmetry": 0.38}, "F2": {"Vzz_1e21_V_per_m2": 8.37, "asymmetry": 0.37}, "F3": {"Vzz_1e21_V_per_m2": 10.6, "asymmetry": 0.1}, "F4": {"Vzz_1e21_V_per_m2": 7.22, "asymmetry": 0.44}, "F5": {"Vzz_1e21_V_per_m2": 8.88, "asymmetry": 0.37}, "F6": {"Vzz_1e21_V_per_m2": 9.38, "asymmetry": 0.35}}}, "structure": {"cell": {"a": 7.214, "b": 7.246, "c": 7.255, "alpha": 90.07, "beta": 119.75, "gamma": 119.45}, "sites": [["Rb", "2i", 0.2508, 0.3652, 0.6322], ["Zn", "1a", 0, 0, 0], ["Co", "1c", 0, 0.5, 0], ["Co", "1d", 0.5, 0, 0], ["Co", "1f", 0.5, 0, 0.5], ["F", "2i", 0.1455, 0.3355, 0.0781], ["F", "2i", 0.2378, 0.669, 0.9201], ["F", "2i", 0.2447, 0.6861, 0.3144], ["F", "2i", 0.2476, 0.0781, 0.9215], ["F", "2i", 0.2673, 0.0839, 0.3307], ["F", "2i", 0.3588, 0.9347, 0.6681]], "relaxed_in": "r²SCAN+U (U = 2.3 eV on Co)", "starting_structure": "a calculated one from the Alexandria database"}, "ground_state": {"method": "r²SCAN+U", "program": "dft", "energy_above_hull_meV_per_atom": 17, "magnetic_order": "ferrimagnetic", "kind_of_order_is_decided_in_this_method": false}, "notes_on_the_results": {"notes": ["By Löwdin's projections, Co1's d orbitals hold 6.70 electrons, and dxy + dx²−y² − (dxz + dyz)/2 − dz² is +0.73, with z along the axis of Vzz; Co2's d orbitals hold 7.16 electrons, and dxy + dx²−y² − (dxz + dyz)/2 − dz² is −0.43, with z along the axis of Vzz; Co3's d orbitals hold 6.71 electrons, and dxy + dx²−y² − (dxz + dyz)/2 − dz² is +0.73, with z along the axis of Vzz. These counts move charge from anions to cations, so they compare only between sites with like neighbours, and to about 0.03 electron. A positive imbalance makes Vzz more positive, but uneven p orbitals, which aren't counted, often outweigh it.", "The remaining notes are on the crystal's structure and ground state.", "The crystal's relaxation began in space group R-3m with 18 atoms in the primitive cell, and didn't keep that symmetry.", "The magnetic order is undecided, since most of the net moment is that of Co spins, alone or in chains or layers, on which the other spins' couplings largely cancel, and no order was obtained that differs only in that these alternate.", "The electrons with a U may settle in several states, and this is the lowest that a search found in this cell."]}, "run_times": {"this_property": ["r²SCAN+U single point with electric field gradients (18 atoms, 144 k-points, spin-polarised): 68 s on 16 vCPUs (Intel Xeon).", "r²SCAN+U single point (18 atoms, 144 k-points, spin-polarised): 2.1 min on 16 vCPUs (Intel Xeon).", "Together these used 51 vCPU-minutes."]}}